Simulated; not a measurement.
{"formula": "K3Cr(O2)4", "space_group": "I-42m", "property": "refractive index and optical absorption", "method": {"name": "r²SCAN by independent particles, moved to HSE06's gap, without excitons, local fields, phonons or spin–orbit coupling", "program": "dft", "known_error": "We have no test on magnets, and in our tests on 54 other crystals with direct gaps over 1.2 eV, it missed the refractive index measured below the gap by 3% on average."}, "notes": ["In a magnet one shift for all transitions is crude, and those within an ion's own shell, which colour many such crystals, are missing.", "The onsets share the error of HSE06's gap. In our tests on 44 magnetic insulators of 3d metals, HSE06 missed the measured gap, mostly an edge of absorption, by 0.7 eV on average, and was usually too wide.", "Coordinates of k are in the reciprocal axes of the conventional cell.", "The remaining notes are on the crystal's structure and ground state.", "r²SCAN can choose the wrong magnetic order, or give one to a crystal that really has none."], "caution": "The crystal's structure or ground state is in some doubt; see the notes after the results.", "values": {"refractive_index_at_long_wavelengths": 1.77, "electronic_permittivity": 3.12, "refractive_index_at_589_nm": 1.81, "refractive_index_at_589_nm_by_polarisation": {"across c": 1.8, "along c": 1.83}, "birefringence_at_long_wavelengths": 0.036, "birefringence_at_589_nm": 0.032, "abbe_number": 25, "onset_of_direct_absorption_at_1_per_μm_eV": 4.0, "onset_above_band_gap_eV": 0.07, "onset_of_direct_absorption_at_10_per_μm_eV": 4.31, "direct_absorption_at_589_nm_per_μm": 0, "efficiency_of_an_ideal_solar_cell_0.5_μm_thick_by_direct_absorption_percent": 0.0}, "measured": ["Measured: refractive index 1.774 (powder, at 589 nm, in the basal plane, grain immersion in white light).", "Measured: refractive index 1.73 (powder, at 589 nm, along c, grain immersion in white light)."], "structure": {"cell": {"a": 6.698, "c": 7.547}, "sites": [["K", "2a", 0, 0, 0], ["K", "4d", 0, 0.5, 0.25], ["Cr", "2b", 0, 0, 0.5], ["O", "8i", 0.1335, 0.1335, 0.3183], ["O", "8i", 0.2055, 0.2055, 0.485]], "relaxed_in": "r²SCAN", "starting_structure": "a measured one from the Crystallography Open Database"}, "ground_state": {"method": "r²SCAN", "program": "dft", "energy_above_hull_meV_per_atom": 220, "magnetic_order": "ferromagnetic", "kind_of_order_is_decided_in_this_method": false}, "notes_on_the_results": {"notes": ["Every transition is moved up by 1.41 eV, which makes the least direct gap 3.94 eV, as in HSE06. That is also its band gap.", "The transition across r²SCAN's least direct gap, at the zone-boundary point k = (0.5, 0.5, 0), is weak: its Kane energy 2|p|²/m is 0.01 eV, as a mean over polarisations (0.02 across c and 0.00 along c). The first transition at that point whose mean Kane energy is 1 eV or more lies 2.24 eV higher.", "Some polarisation reaches 1 per μm at 3.99 eV, and at 4.09 eV all of them do, a spread of 0.10 eV. By axis, it is first reached at 3.99 eV across c and 4.09 eV along c.", "Up to 11 eV, the mean ε₂, smoothed by 0.1 eV, has 9 peaks, of which the lowest in energy and the most prominent are 1.7 at 4.4 eV, 5.0 at 6.1 eV, 7.1 at 6.8 eV and 3.5 at 10.2 eV.", "The remaining notes are on the crystal's structure and ground state.", "The magnetic order is undecided, since the lowest states are too close to rank with confidence.", "The gap depends on the order: in r²SCAN and on the same k-points, another state, with opposed spins and no net moment, has a gap that is 0.07 eV wider.", "Without a U, the gap in r²SCAN of a compound with moments on an open d shell can be several times too narrow."]}, "run_times": {"this_property": ["HSE06 single point with band energies (12 atoms, 45 k-points, bands at 4 k-points, spin-polarised): 34 s on 16 vCPUs (AMD EPYC).", "r²SCAN single point with independent-particle optics (12 atoms, 6×6×6 k-mesh, 87 bands, k·p interpolation between the k-points, spin-polarised): 82 s on 4 vCPUs (AMD EPYC).", "r²SCAN single point with independent-particle optics (12 atoms, 6×6×6 k-mesh, 1 k-point for the optics, 25 empty bands, spin-polarised): 35 s on 4 vCPUs (AMD EPYC).", "Together these used 17 vCPU-minutes."]}}